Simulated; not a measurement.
{"formula": "La2Zr2O5Te2", "space_group": "I4/mmm", "property": "effective masses", "method": {"name": "r²SCAN+rVV10 without spin–orbit coupling or phonons, as the bare bands' conductivity masses, averaged over each edge's carriers at 300 K", "program": "The DFT code and BoltzTraP2 26.3.1", "known_error": "In our tests against HSE06 with spin–orbit coupling, r²SCAN's mean masses were 8% off for the electrons of 12 semiconductors and 13% off for the holes of nine, which were mostly too light."}, "notes": ["A carrier's mass is the harmonic mean over directions.", "The distance to the next band is the least at one k-point, among the states within 0.1 eV of the edge.", "Spin–orbit coupling on its heavy atoms can change the masses markedly.", "Values are capped at 50 mₑ. A heavier mass is only rough, and the interpolation's noise can make it far too light.", "The remaining notes are on the crystal's structure and ground state.", "The gap in r²SCAN+rVV10 is typically 20 to 30% too narrow, by our tests.", "With spin–orbit coupling a gap in r²SCAN+rVV10 is usually too narrow, so it needn't be nearer the real one than the gap without."], "structure": {"cell": {"a": 4.111, "c": 26.722}, "sites": [["La", "4e", 0, 0, 0.3493], ["Zr", "4e", 0, 0, 0.0728], ["O", "2a", 0, 0, 0], ["O", "8g", 0, 0.5, 0.0914], ["Te", "4e", 0, 0, 0.2009]], "relaxed_in": "r²SCAN+rVV10", "starting_structure": "a calculated one from the Alexandria database"}, "values": {"electron_mass_mₑ": 0.83, "electron_masses_by_direction_mₑ": {"in the ab plane": 0.56, "along c": "over 50"}, "electron_density_of_states_mass_mₑ": 1.7, "effective_density_of_conduction_states_at_300_K_per_cm3": 5.5e+19, "conduction_bottom_at": "Γ", "distance_to_the_next_conduction_band_eV": 0.03, "hole_mass_mₑ": 0.57, "hole_masses_by_direction_mₑ": {"in the ab plane": 0.38, "along c": "over 50"}, "hole_density_of_states_mass_mₑ": 1.9, "effective_density_of_valence_states_at_300_K_per_cm3": 6.4e+19, "valence_top_at": "Γ", "distance_to_the_next_valence_band_eV": 0.0}, "ground_state": {"method": "r²SCAN+rVV10", "program": "dft", "energy_above_hull_meV_per_atom": 99, "magnetic_order": "none"}, "notes_on_the_results": {"notes": ["Electrons, whose edge lies at Γ: 0.56 mₑ in the ab plane and 7300 along c, with a harmonic mean of 0.83. Their density-of-states mass, with all bands and valleys, is 1.68 mₑ. At the edge's own wavevector, the next band lies 0.04 eV higher. Among the states within 0.1 eV of the edge, that vertical distance falls to about 0.03 eV.", "Holes, whose edge lies at Γ: 0.38 mₑ in the ab plane and over 5200 along c, with a harmonic mean of 0.57. Their density-of-states mass, with all bands and valleys, is 1.88 mₑ. Two bands meet at the edge, to within 5 meV."]}, "run_times": {"this_property": ["r²SCAN+rVV10 single point with band energies, 3 runs (11 atoms, 49 k-points): from 8 s (bands at 2 k-points) to 16 s (bands at 55 k-points) on 4 vCPUs (AMD EPYC), summing to 36 s.", "r²SCAN+rVV10 single point with band energies, 4 runs (11 atoms, 49 k-points): from 9 s (bands at 106 k-points) to 24 s (bands at 320 k-points) on 16 vCPUs (AMD EPYC), summing to 68 s.", "BoltzTraP2, band interpolation and Boltzmann transport (11 atoms, 6 bands, 390 irreducible k-points): 16 s on 4 vCPUs (AMD EPYC).", "Together these used 22 vCPU-minutes."]}}